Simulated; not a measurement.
{"about": "The threshold displacement energy is the least kinetic energy that one atom of a crystal has to be given for a defect to be left behind. It decides which ions and electrons damage the crystal in plasma etching, ion implantation and electron microscopy, and it depends strongly on the direction of the kick.", "case": "Ga, bonded to 4 As, in InGaAs2 (CuAu-ordered zinc blende structure), kicked in one direction (about 3° off [1 0 0], 51° from pointing at a bonded neighbour)", "series": ["Displacing Ga, bonded to 4 As, in InGaAs2 (CuAu-ordered zinc blende structure), as the kick's direction (indexed in pseudo-cubic axes) changes", "Displacing an atom X, bonded to 4 Z, in crystals AXZ2 of the CuAu-ordered zinc blende structure, with the kick's direction fixed (about 3° off [1 0 0], 51° from pointing at a bonded neighbour), as the crystal changes"], "method": "Born–Oppenheimer molecular dynamics in r²SCAN, in VASP (plane waves to 300 eV, the PAW files In_d_GW, Ga, As, one mean-value k-point, no spin, and Gaussian smearing of 0.1 eV), in a cell of 144 atoms at the lattice constants of r²SCAN. One atom of the relaxed crystal is given the kick, and our own velocity Verlet integrator moves the atoms on VASP's forces. Friction on the half of the atoms that lie farthest from the kick stands in for the rest of the crystal. A trajectory ends once every atom is back on a site of its own element, though not necessarily its first one, or once the damage has stopped changing. What is left is then relaxed, and counts as damage if an atom is still out of place and the cell lies over 0.5 eV above the perfect one. The kick is raised in strides of 20%, or more while no atom gets far, and the first stride that leaves damage is halved. Where an atom first went over 1.8 bonds and came back, at under two thirds of the threshold, the kicks 9.5% on either side are tried too. This ordered crystal stands in for the alloy in chips, which is random.", "limits": "The nuclei are classical and start at rest, with no thermal or zero-point motion, which would blur the threshold. The electrons stay in their lowest state without spin, so excited states and doping play no part. The cell as a whole is neutral, though a vacancy and an interstitial in it can take opposite charges. Damage counts as lasting if it's still there at the end, however small the barrier to its healing, so much of it may not survive at room temperature. A stronger kick doesn't always leave more damage, and a narrow window of damage can be missed between the kicks that were tried, or below them.", "tests_of_the_method": "The cell's size, the friction and the rules for ending a trajectory were tested without DFT, on 180 thresholds in eight classical models of Si, diamond, SiC, GaN, CdTe, quartz and MgO, against longer runs in cells of about 4,000 atoms with no friction, and with the damage relaxed in both. Of the thresholds for any damage, 60% were the same and 86% within 20%, but 8% differed by over a factor of 1.5, and those for a vacancy and an interstitial did about as well. In the same models a search in steps of 9.5% found a lower window of damage in a tenth of the cases, a median 30% lower. The PAW files' errors at short range are from two free atoms' energy in r²SCAN, in VASP at 400 eV, less that with all electrons, in PySCF. Of 24 relaxed vacancy–interstitial pairs that were drawn at random (in Al2O3, AlN, GaAs, Ge, MgO, Si3N4, SiC, SiGe, SiO2), and run for 0.5 ps at about 250 K, 24 lasted. ", "lab_check": "In tetrahedral semiconductors this method passed its check against measurements. It sets r²SCAN's least threshold for a vacancy and an interstitial, over 10 to 16 directions, against one study's least threshold for each atom, as measured by irradiation with electrons: Si in Si, 10.4 against 12.9 eV (−19%, Loferski and Rappaport, Phys. Rev. 111, 432 (1958)); Ge in Ge, 9.52 against 14.5 eV (−34%, Loferski and Rappaport, Phys. Rev. 111, 432 (1958)); C in diamond, 31.1 against 35 eV (−11%, Phys. Rev. B 14, 3690 (1976)); C in SiC (3C), 18 against 21 eV (−14%, Limoge, C. R. Physique 9, 370 (2008)); As in GaAs, 10.4 against 10 eV (+4%, Barry et al., IEEE Trans. Nucl. Sci. 37, 1726 (1990)); P in InP, 10.4 against 8 eV (+30%, Massarani and Bourgoin, Phys. Rev. B 34, 2470 (1986)); Ga in GaN, 23.7 against 19 eV (+25%, IEEE Trans. Nucl. Sci. (2002)). The median error is 19%, against a pass mark of 25%. Of the 13 pairs whose measured values differ by a factor of 1.5 or more, 11 are in the right order, against a mark of 80%, and the error in their log ratios is 32% of those ratios' size, against a mark of 50%. Our rule for an empty site was changed after InP's first results had been seen. That is 7 of the 14 atoms that were planned, and the rest were left out for their cost and their little use in chips. Indium in InP wasn't among them, as its two measurements disagree (3 to 4 eV, and 6.7), but our 10.4 eV is at least 55% over both, and with 6.7 the pairs' order would just miss its mark. Our damage may be among any element and has to last only a picosecond or less, whereas a measurement is put down to one element, and sees only defects that last far longer.", "crystal_in_r²SCAN": {"name": "InGaAs2 (CuAu-ordered zinc blende structure)", "axes_in_which_directions_are_indexed_Å": {"a": [4.153, 4.153, 0.0], "b": [-4.153, 4.153, 0.0], "c": [0.0, 0.0, 5.921]}, "volume_per_atom_Å³": 25.53, "masses_Da": {"In": 114.82, "Ga": 69.72, "As": 74.92}, "shortest_distance_between_the_supercell's_images_Å": 17.2, "the_struck_atom's_bonds_Å": {"As": [2.48, 2.48, 2.48, 2.48]}, "the_struck_atom's_Bader_charge": 0.68, "mean_Bader_charges": {"In": 0.78, "Ga": 0.68, "As": -0.73}}, "direction": {"name": "about 3° off [1 0 0], 51° from pointing at a bonded neighbour", "unit_vector": [0.742, 0.67, -0.014], "atoms_near_its_line": [{"element": "As", "ahead_Å": 1.37, "aside_Å": 2.07}, {"element": "As", "ahead_Å": 1.56, "aside_Å": 1.93}, {"element": "As", "ahead_Å": 4.34, "aside_Å": 2.13}, {"element": "As", "ahead_Å": 4.45, "aside_Å": 1.89}]}, "threshold_displacement_energy_in_r²SCAN": {"for_any_lasting_damage": {"eV": 16.4, "between_eV": [15.7, 17.2]}, "for_a_vacancy_and_an_interstitial": {"eV": 16.4, "between_eV": [15.7, 17.2]}, "about": "Each is the middle of the two kicks that it lies between. The second needs an empty site: one that is left over when as many sites as possible are each given an atom of their own, within 0.8 of their shortest bond, or 0.65 for an atom of another element that has a nearer site. The second is usually sought up to three times the first, or 153 eV. The first also counts switched bonds and swapped atoms, if they cost over 0.5 eV. Either counts damage among any of the crystal's elements, and not only the struck one."}, "kicks_tried_in_r²SCAN": [{"kick_eV": 6.91, "outcome": "no damage: the crystal healed", "farthest_move_of_the_struck_atom_Å": 2.96, "most_kinetic_energy_of_another_atom_eV": 0.7, "fs": 396, "steps": 66, "drift_in_energy_as_percent_of_the_kick": 1.0}, {"kick_eV": 8.29, "outcome": "no damage: the crystal healed", "farthest_move_of_the_struck_atom_Å": 3.27, "most_kinetic_energy_of_another_atom_eV": 1.1, "fs": 373, "steps": 69, "drift_in_energy_as_percent_of_the_kick": 0.7}, {"kick_eV": 9.95, "outcome": "no damage: the crystal healed", "farthest_move_of_the_struck_atom_Å": 3.59, "most_kinetic_energy_of_another_atom_eV": 0.8, "fs": 367, "steps": 70, "drift_in_energy_as_percent_of_the_kick": 0.8}, {"kick_eV": 11.9, "outcome": "no damage: the crystal healed", "farthest_move_of_the_struck_atom_Å": 3.9, "most_kinetic_energy_of_another_atom_eV": 0.8, "fs": 458, "steps": 85, "drift_in_energy_as_percent_of_the_kick": 0.1}, {"kick_eV": 14.3, "outcome": "no damage: the crystal healed", "farthest_move_of_the_struck_atom_Å": 4.23, "most_kinetic_energy_of_another_atom_eV": 1.8, "fs": 701, "steps": 123, "drift_in_energy_as_percent_of_the_kick": -0.5}, {"kick_eV": 15.7, "outcome": "no damage: the crystal healed", "farthest_move_of_the_struck_atom_Å": 4.42, "most_kinetic_energy_of_another_atom_eV": 2.8, "fs": 844, "steps": 150, "drift_in_energy_as_percent_of_the_kick": -0.8}, {"kick_eV": 17.2, "outcome": "damage (empty sites: 1 Ga; atoms between sites or sharing one: 1 Ga)", "farthest_move_of_the_struck_atom_Å": 5.9, "most_kinetic_energy_of_another_atom_eV": 4.0, "stored_energy_eV": 4.74, "fs": 838, "steps": 152, "drift_in_energy_as_percent_of_the_kick": -0.3}], "course_of_the_weakest_damaging_kick_in_r²SCAN": {"kick_eV": 17.2, "columns": ["fs", "the struck atom's distance from its site, Å", "its kinetic energy, eV", "the cell's potential energy, eV"], "rows": [[6.22, 0.43, 16.46, 0.74], [7.89, 0.54, 16.05, 1.14], [11.29, 0.76, 15.07, 2.08], [18.45, 1.21, 13.11, 3.73], [26.06, 1.65, 12.05, 4.18], [39.85, 2.44, 11.47, 4.27], [58.63, 3.44, 8.46, 7.09], [87.43, 4.35, 0.68, 9.79], [130.37, 4.6, 0.08, 10.17], [193.68, 4.73, 0.01, 13.73], [291.18, 4.86, 0.22, 10.56], [440.26, 5.65, 0.06, 9.47], [650.26, 5.68, 0.08, 8.59]], "highest_potential_energy": {"eV": 13.73, "as_percent_of_the_kick": 80, "fs": 193.7, "the_struck_atom's_distance_from_its_site_Å": 4.73}, "most_kinetic_energy_of_another_atom": {"element": "Ga", "eV": 4.01, "fs": 98.0}, "closest_approaches_Å": {"As–As": 2.97, "As–Ga": 2.02, "As–In": 2.28, "Ga–Ga": 1.95, "Ga–In": 2.84, "In–In": 3.39}, "error_of_the_PAW_files_for_two_free_atoms_that_close_as_percent_of_the_kick": {"As–Ga": 0.1, "Ga–Ga": -0.1}}, "what_it_leaves_in_r²SCAN": {"kick_eV": 17.2, "the_struck_atom_ends": "on another site of its own element, 5.7 Å from its start", "empty_sites": [{"element": "Ga", "from_the_struck_atom's_site_Å": 0.0}], "atoms_out_of_place": 1, "those_atoms": [{"atom": "another Ga (number 29)", "moved_Å": 2.95, "nearest_site": "As", "from_that_site_Å": 2.48, "from_the_nearest_empty_site_or_its_periodic_image_Å": 8.8, "neighbours_Å": [["As", 2.49], ["As", 2.49], ["As", 2.5], ["As", 2.5], ["In", 3.13]]}], "atoms_that_took_a_like_atom's_site": 1, "stored_energy_eV": 4.74, "stored_as_percent_of_the_kick": 28}, "energies_by_method": {"about": "Single points in VASP, without spin, on the r²SCAN structures from the kick of 17.2 eV, each less the perfect cell's energy in the same method. They show how far the methods agree on the energies behind the threshold, and aren't thresholds themselves.", "potential_energy_of_its_highest_frame": {"r²SCAN": {"eV": 13.73}, "PBEsol": {"eV": 12.36, "percent_over_r²SCAN": -9.9}, "RPBE": {"eV": 13.01, "percent_over_r²SCAN": -5.2}, "HSE06": {"eV": 14.09, "percent_over_r²SCAN": 2.7}, "with_other_settings": {"r²SCAN on four k-points": {"eV": 13.68, "percent_over_r²SCAN": -0.4}, "r²SCAN at 500 eV, with the PAW files In_d_GW, Ga_d_GW, As_GW": {"eV": 13.7, "percent_over_r²SCAN": -0.2}}, "the_methods_agree_on_its_sign": true}, "energy_stored_in_the_relaxed_damage": {"r²SCAN": {"eV": 4.74}, "PBEsol": {"eV": 4.07, "percent_over_r²SCAN": -14.1}, "RPBE": {"eV": 4.06, "percent_over_r²SCAN": -14.3}, "HSE06": {"eV": 4.96, "percent_over_r²SCAN": 4.7}, "with_other_settings": {"r²SCAN on four k-points": {"eV": 4.76, "percent_over_r²SCAN": 0.4}, "r²SCAN at 500 eV, with the PAW files In_d_GW, Ga_d_GW, As_GW": {"eV": 4.77, "percent_over_r²SCAN": 0.6}}, "the_methods_agree_on_its_sign": true}, "spin": "In r²SCAN, a start from parallel moments on the atoms around the damage finds no lower state with spin."}, "projectiles_from_r²SCAN's_threshold_for_any_damage": {"about": "The least energy with which each could hand a free atom of this element 16.4 eV, in one head-on collision. These aren't a real ion's thresholds: it loses energy on its way in and pushes on several atoms at once, but in a compound can hand on more by way of another element's atom.", "ions_eV": {"H": 292.0, "He": 79.9, "B": 35.3, "F": 24.4, "Ar": 17.7, "As": 16.4, "Xe": 18.1}, "electron_keV": 380.0}, "structures": {"about": "Lengths are in Å, positions are Cartesian, and atoms are counted from 0.", "primitive_cell": {"symbols": ["In", "Ga", "As", "As"], "cell": [[4.1531, 0.0, 0.0], [0.0, 4.1531, 0.0], [0.0, 0.0, 5.9211]], "positions": [[0.0, 0.0, 0.0], [2.0765, 2.0765, 2.9606], [0.0, 2.0765, 1.5979], [2.0765, 0.0, 4.3232]]}, "struck_atom_of_the_primitive_cell": 1, "supercell_in_primitive_vectors": [[3, 0, 2], [0, 3, 2], [-3, 0, 2]], "struck_atom_of_the_supercell": {"number": 1, "starts_at": [-6.23, 2.077, 14.803]}, "supercell_after_the_kick_of_17.2_eV": {"symbols": ["In", "Ga", "As", "As", "In", "Ga", "As", "As", "In", "Ga", "As", "As", "In", "Ga", "As", "As", "In", "Ga", "As", "As", "In", "Ga", "As", "As", "In", "Ga", "As", "As", "In", "Ga", "As", "As", "In", "Ga", "As", "As", "In", "Ga", "As", "As", "In", "Ga", "As", "As", "In", "Ga", "As", "As", "In", "Ga", "As", "As", "In", "Ga", "As", "As", "In", "Ga", "As", "As", "In", "Ga", "As", "As", "In", "Ga", "As", "As", "In", "Ga", "As", "As", "In", "Ga", "As", "As", "In", "Ga", "As", "As", "In", "Ga", "As", "As", "In", "Ga", "As", "As", "In", "Ga", "As", "As", "In", "Ga", "As", "As", "In", "Ga", "As", "As", "In", "Ga", "As", "As", "In", "Ga", "As", "As", "In", "Ga", "As", "As", "In", "Ga", "As", "As", "In", "Ga", "As", "As", "In", "Ga", "As", "As", "In", "Ga", "As", "As", "In", "Ga", "As", "As", "In", "Ga", "As", "As", "In", "Ga", "As", "As", "In", "Ga", "As", "As"], "cell": [[12.4592, 0.0, 11.8422], [0.0, 12.4592, 11.8422], [-12.4592, 0.0, 11.8422]], "positions": [[-8.3, 0.16, 11.93], [-2.21, 6.09, 14.8], [-8.11, 2.09, 13.63], [-6.22, 0.19, 15.97], [-8.32, 4.04, 11.94], [-6.25, 6.14, 14.91], [-8.29, 6.21, 13.45], [-6.24, 3.96, 15.98], [-8.19, 4.17, 17.66], [-6.24, 6.24, 20.72], [-8.3, 6.21, 19.33], [-6.22, 4.15, 22.06], [-8.29, 8.31, 17.76], [-6.24, 10.42, 20.78], [-8.3, 10.39, 19.37], [-6.22, 8.31, 22.09], [-4.18, 0.02, 5.94], [-2.06, 2.06, 8.88], [-4.16, 2.09, 7.55], [-2.09, 0.01, 10.27], [-4.14, 0.12, 11.94], [-2.16, 2.06, 14.7], [-4.34, 2.07, 13.63], [-2.1, 0.01, 16.15], [-4.27, -0.01, 17.66], [-2.12, 2.09, 20.67], [-4.17, 2.07, 19.3], [-2.12, 0.0, 22.05], [-4.15, 4.0, 11.93], [0.01, 8.31, 14.8], [-4.22, 6.2, 13.42], [-2.11, 4.08, 16.19], [-4.31, 4.15, 17.68], [-2.1, 6.23, 20.75], [-4.15, 6.18, 19.37], [-2.08, 4.14, 22.08], [-4.18, 8.27, 11.85], [-2.2, 10.5, 14.8], [-4.21, 10.39, 13.4], [-2.09, 8.31, 16.15], [-4.29, 8.31, 17.89], [-2.08, 10.4, 20.77], [-4.15, 10.42, 19.4], [-2.08, 8.31, 22.11], [-4.16, 8.34, 23.71], [-2.1, 10.4, 26.64], [-4.17, 10.4, 25.29], [-2.09, 8.31, 28.0], [0.0, 0.15, -0.13], [2.17, 2.1, 2.85], [-0.02, 2.06, 1.62], [2.11, 0.06, 4.34], [0.03, 0.02, 5.91], [2.12, 2.06, 8.83], [0.01, 2.09, 7.51], [2.08, 0.01, 10.24], [0.0, 0.02, 11.84], [2.11, 2.05, 14.79], [0.02, 2.1, 13.46], [2.07, -0.01, 16.17], [-0.04, 0.0, 17.74], [2.07, 2.09, 20.73], [-0.01, 2.06, 19.36], [2.13, -0.01, 22.08], [0.04, 4.15, 5.89], [2.09, 6.23, 8.84], [0.0, 6.23, 7.5], [2.11, 4.15, 10.21], [0.0, 4.02, 11.71], [2.2, 6.11, 14.8], [0.0, 6.21, 13.45], [2.09, 4.1, 16.2], [-0.04, 4.13, 17.75], [2.08, 6.22, 20.77], [0.0, 6.17, 19.4], [2.09, 4.14, 22.12], [0.0, 4.14, 23.68], [2.1, 6.21, 26.65], [0.0, 6.22, 25.29], [2.1, 4.14, 28.0], [0.0, 8.31, 11.68], [2.21, 10.52, 14.8], [-0.01, 10.41, 13.45], [2.1, 8.3, 16.16], [0.0, 8.3, 17.93], [2.09, 10.38, 20.75], [0.0, 10.44, 19.4], [2.08, 8.3, 22.11], [0.0, 8.31, 23.7], [2.07, 10.38, 26.64], [0.0, 10.4, 25.29], [2.09, 8.3, 28.0], [0.0, 8.3, 29.59], [2.07, 10.4, 32.54], [0.0, 10.38, 31.18], [2.13, 8.31, 33.89], [4.31, 0.0, 5.83], [6.23, 2.08, 8.82], [4.17, 2.09, 7.45], [6.22, 0.01, 10.22], [4.16, -0.02, 11.83], [6.23, 2.08, 14.8], [4.17, 2.06, 13.43], [6.22, 0.02, 16.18], [4.14, 0.0, 17.78], [6.23, 2.08, 20.78], [4.16, 2.07, 19.39], [6.24, 0.01, 22.15], [4.18, 4.13, 11.82], [6.25, 6.2, 14.81], [4.2, 6.22, 13.4], [6.24, 4.14, 16.18], [4.18, 4.13, 17.78], [6.24, 6.19, 20.78], [4.15, 6.19, 19.4], [6.22, 4.14, 22.15], [4.17, 8.34, 11.85], [6.25, 10.47, 14.91], [4.22, 10.42, 13.42], [6.22, 8.29, 16.14], [4.3, 8.31, 17.9], [6.24, 10.37, 20.72], [4.14, 10.44, 19.37], [6.22, 8.3, 22.09], [4.16, 8.27, 23.71], [6.21, 10.41, 26.66], [4.15, 10.38, 25.28], [6.25, 8.32, 27.98], [8.28, 0.02, 11.82], [10.35, 2.1, 14.79], [8.29, 2.09, 13.43], [10.37, 0.05, 16.2], [8.3, 4.17, 11.83], [10.38, 6.23, 14.8], [8.31, 6.23, 13.44], [10.39, 4.16, 16.17], [8.32, 4.15, 17.77], [10.39, 6.21, 20.69], [8.29, 6.23, 19.36], [10.33, 4.16, 22.08], [8.3, 8.3, 17.76], [10.37, 10.38, 20.68], [8.3, 10.4, 19.33], [10.33, 8.3, 22.05]]}}, "run_times": ["r²SCAN relaxation of the crystal's own cell in VASP (4 atoms): 435 s on 16 vCPUs (Intel Xeon).", "r²SCAN relaxation in VASP (144 atoms): 983 s on 32 vCPUs (AMD EPYC).", "a leg of a r²SCAN trajectory in VASP, 22 runs (144 atoms): 629 to 3,827 s each on 32 vCPUs (AMD EPYC, Intel Xeon).", "r²SCAN relaxation after a trajectory, in VASP (144 atoms): 1,383 s on 32 vCPUs (AMD EPYC).", "single points in VASP (r²SCAN, PBEsol, RPBE), 3 runs (144 atoms): 582 to 896 s each on 32 vCPUs (AMD EPYC, Intel Xeon).", "single point in VASP (r²SCAN), 7 runs (144 atoms): 630 to 2,035 s each on 32 vCPUs (AMD EPYC, Intel Xeon).", "single points in VASP (r²SCAN, HSE06), 3 runs (144 atoms): 7,190 to 9,810 s each on 32 vCPUs (AMD EPYC).", "r²SCAN single point in VASP, with Bader's charges by critic2 (144 atoms): 457 s on 32 vCPUs (Intel Xeon)."]}